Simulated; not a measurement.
{"formula": "C5H10N2O6", "space_group": "P2_1", "property": "relaxed structure and formation energy", "method": {"name": "r²SCAN+rVV10", "program": "dft", "known_error": "On molecular and organic crystals with hydrogen in our tests, none with a Hubbard U, it put 14 formation energies 0.1 eV per atom below their measured enthalpies, and made volumes 5% too small, on average. Its competing phases and elements may have used any of our builds. Put on one zero, their energies agreed within 0.13 meV per atom in nine of ten, but about one magnetic run in fifty ended in another state."}, "notes": ["A learned potential took the relaxation's first steps, and DFT finished it. No distortion of lower symmetry was looked for, except any that an order of spins or orbitals brings, so the crystal may be unstable against one.", "The hull is built from a list of measured and predicted phases of these elements, in the same method. Most of those were relaxed by a learned potential and then loosely by DFT, which in a few left the potential's cell as it was.", "The formation energy leaves out zero-point energy, which matters with so much hydrogen, and in our tests those of compounds rich in N–H bonds lay 0.06 to 0.19 eV per atom below their measured enthalpies.", "The cohesive energy is relative to free atoms, and not to free molecules.", "An organic compound can lie far above the hull and still keep, since its bonds change only over high barriers.", "The groups are judged by their atoms' distances, and leave out bonds to metals.", "A label such as C1 counts that element's sites, in the structure's order.", "The formation energy is relative to graphite, H₂ molecules, O₂ molecules and N₂ molecules.", "Our list of phases has no other structure of this formula, so none was compared.", "In a crystal of molecules, the gap in r²SCAN+rVV10 was typically 35 to 45% narrower than by G₀W₀ in our tests."], "structure": {"cell": {"a": 6.609, "b": 6.799, "c": 8.763, "beta": 93.74}, "sites": [["C", "2a", 0.0804, 0, 0.0189], ["C", "2a", 0.2662, 0.5041, 0.4568], ["C", "2a", 0.3004, 0.0525, 0.0224], ["C", "2a", 0.3207, 0.9537, 0.7432], ["C", "2a", 0.3812, 0.1003, 0.869], ["H", "2a", 0.1182, 0.4033, 0.8487], ["H", "2a", 0.1306, 0.3312, 0.2896], ["H", "2a", 0.135, 0.6706, 0.2839], ["H", "2a", 0.2357, 0.2093, 0.4526], ["H", "2a", 0.2454, 0.7993, 0.4401], ["H", "2a", 0.3547, 0.3282, 0.7213], ["H", "2a", 0.3288, 0.1776, 0.0989], ["H", "2a", 0.3389, 0.675, 0.699], ["H", "2a", 0.3867, 0.9315, 0.0765], ["H", "2a", 0.4522, 0.5892, 0.1167], ["O", "2a", 0.0334, 0.4895, 0.0967], ["O", "2a", 0.0227, 0.9614, 0.1572], ["O", "2a", 0.27, 0.0033, 0.6122], ["O", "2a", 0.3253, 0.2939, 0.8275], ["O", "2a", 0.3546, 0.5064, 0.5893], ["O", "2a", 0.3433, 0.7715, 0.7898], ["N", "2a", 0.2184, 0.3325, 0.3882], ["N", "2a", 0.2276, 0.6722, 0.3801]], "relaxed_in": "r²SCAN+rVV10", "before_relaxation": {"source": "a measured one from the Crystallography Open Database", "space_group": "P2_1", "cell": {"a": 6.641, "b": 6.916, "c": 9.05, "beta": 94.7}, "sites": [["C", "2a", 0.0897, 0, 0.0098], ["C", "2a", 0.26, 0.51, 0.4591], ["C", "2a", 0.3089, 0.0545, 0.0089], ["C", "2a", 0.3216, 0.9621, 0.7358], ["C", "2a", 0.3784, 0.1087, 0.8584], ["H", "2a", 0.0951, 0.4072, 0.8531], ["H", "2a", 0.13, 0.3419, 0.2934], ["H", "2a", 0.142, 0.6802, 0.2823], ["H", "2a", 0.2335, 0.2218, 0.4574], ["H", "2a", 0.2474, 0.8014, 0.4376], ["H", "2a", 0.3312, 0.3332, 0.7187], ["H", "2a", 0.3387, 0.1764, 0.0842], ["H", "2a", 0.3389, 0.6924, 0.6982], ["H", "2a", 0.4004, 0.9331, 0.0529], ["H", "2a", 0.4558, 0.6166, 0.1291], ["O", "2a", 0.0296, 0.4891, 0.0997], ["O", "2a", 0.0409, 0.962, 0.1457], ["O", "2a", 0.2683, 0.0094, 0.6088], ["O", "2a", 0.3071, 0.2956, 0.8202], ["O", "2a", 0.3429, 0.5137, 0.5898], ["O", "2a", 0.3501, 0.7833, 0.7815], ["N", "2a", 0.2151, 0.3406, 0.3919], ["N", "2a", 0.2222, 0.6747, 0.3827]]}}, "values": {"formation_energy_eV_per_atom": -0.724, "energy_above_hull_meV_per_atom": 115, "cohesive_energy_eV_per_atom": 4.58, "band_gap_eV": 5.37, "gap_is_direct": true, "least_direct_gap_eV": 5.37, "density_g_per_cm3": 1.64, "volume_Å3_per_atom": 8.54, "magnetic_order": "none", "covalent_groups_of_non_metals_per_formula_unit": {"C4H6O5": 1, "CH4N2O": 1}, "dimensions_of_bonding": 0, "is_polar": true, "nearest_neighbours_Å": {"H–O": 0.99, "H–N": 1.01, "C–H": 1.09, "C–O": 1.22}, "neighbours": {"C1 and C4": "2 O at 1.22 to 1.32 Å (123 to 125° apart) and 1 C at 1.50 to 1.52 Å", "C2": "1 O at 1.27 Å and 2 N at 1.34 Å", "C3": "2 H at 1.09 Å (105° apart) and 2 C at 1.50 and 1.51 Å (C–C–C 116°)", "C5": "1 H at 1.10 Å, 1 O at 1.41 Å and 2 C at 1.51 and 1.52 Å", "H1, H6 and H8": "1 O at 0.99 to 1.03 Å, facing 1 O at 1.50 to 1.67 Å (O–H···O 146 to 169°)", "H2, H3 and H5": "1 N at 1.01 Å, facing 1 O at 2.05 to 2.12 Å (N–H···O 143 to 164°)", "H4": "1 N at 1.01 Å, facing 1 O at 1.98 Å (N–H···O 169°)", "H7, H9 and H10": "1 C at 1.09 to 1.10 Å", "O1, O3 and O5": "1 C at 1.22 to 1.27 Å", "O2, O4 and O6": "1 H at 0.99 to 1.03 Å and 1 C at 1.31 to 1.41 Å", "N1 and N2": "2 H at 1.01 Å (119 to 120° apart) and 1 C at 1.34 Å"}, "lowest_mixture_of_other_formulas": [{"formula": "NH4HCO3", "space_group": "Pccn", "share_of_atoms": 0.87, "formation_energy_eV_per_atom": -0.965, "structure_is_from": "the Materials Project"}, {"formula": "C", "share_of_atoms": 0.13}], "energy_above_that_mixture_meV_per_atom": 115}, "measured": ["Measured at 80 K: a = 6.641 Å, b = 6.916 Å, c = 9.050 Å and β = 94.70° (Krawczuk et al., Crystal Growth & Design, 2015; COD 4516513). The relaxed volume is 5.2% smaller. In the measured cell, the relaxed fractional coordinates put every atom but H within 0.17 Å of its measured place, and every H within 0.24 Å. A measured place of H is often rough, above all where it was found with X-rays, which hardly see H and put it too near the atom that it is bonded to.", "Measured: volume 9.01 Å³/atom (80 K, diffraction)."], "notes_on_the_results": {"notes": ["Its volume ends 5% smaller than in the measured structure from which it began. The calculation leaves out thermal and zero-point expansion.", "The strongest bonds, judged by their lengths, form separate C₄H₆O₅ and CH₄ON₂ groups, and the shortest contact between those is H–O at 1.50 Å. Between atoms other than H it is O–O at 2.52 Å.", "The relaxed crystal is itself among the listed phases, and the Materials Project or the COD lists a sample in its space group.", "No moments survive from a start with parallel spins.", "The band gap is direct, at the zone-boundary point k = (0, 0, 0.5). The valence bands are as high at Γ, to within 0.01 eV. Here k is in the reciprocal axes of the conventional cell."]}, "run_times": {"relaxation_and_ground_state": ["The learned potential PET-MAD, first guess at the structure, which DFT may not use (46 atoms): 36 s on 4 vCPUs (AMD EPYC).", "r²SCAN+rVV10 single point (46 atoms, 24 k-points, spin-polarised): 12 s on 16 vCPUs (AMD EPYC).", "r²SCAN+rVV10 relaxation, 2 runs (46 atoms): 19 s (96 k-points, 2 steps) and 35 s (24 k-points, 15 steps) on 16 vCPUs (AMD EPYC).", "r²SCAN+rVV10 single point with band energies, 2 runs (46 atoms, 24 k-points): 15 s (bands at 43 k-points) and 23 s (bands at 79 k-points) on 16 vCPUs (AMD EPYC).", "Together these used 30 vCPU-minutes."]}}